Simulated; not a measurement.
{"formula": "La6Ru2Ir", "space_group": "C2/m", "property": "relaxed structure and formation energy", "method": {"name": "r²SCAN", "program": "dft", "known_error": "On alloys and other crystals with few anions or none in our tests, it missed measured formation enthalpies by 0.05 eV per atom and volumes by 1.5% on average. Its competing phases and elements may have used any of our builds. Put on one zero, their energies agreed within 0.13 meV per atom in nine of ten, but about one magnetic run in fifty ended in another state."}, "notes": ["The values with spin–orbit coupling rest on a further run, with no atom moved and the spins started along c. All the others leave it out.", "The hull is built from a list of measured and predicted phases of these elements, in the same method. Most of those were relaxed by a learned potential and then loosely by DFT, which in a few left the potential's cell as it was.", "In our tests the cohesive energies of 22 transition metals missed by 0.4 eV per atom on average, and a compound carries its elements' errors in proportion.", "The states at the Fermi level are averaged over about 0.1 eV.", "A label such as La1 counts that element's sites, in the structure's order.", "The formation energy is relative to double hcp La, hcp Ru and fcc Ir.", "Our list of phases has no other structure of this formula, so none was compared."], "caution": "Some of these results are doubtful; see the notes after them.", "structure": {"cell": {"a": 6.474, "b": 10.9, "c": 7.316, "beta": 94.75}, "sites": [["La", "4i", 0.23, 0, 0.8432], ["La", "8j", 0.2309, 0.3265, 0.7069], ["Ru", "4g", 0, 0.2392, 0], ["Ir", "2c", 0, 0, 0.5]], "relaxed_in": "r²SCAN", "before_relaxation": {"source": "a calculated one from the Alexandria database", "space_group": "C2/m", "cell": {"a": 6.439, "b": 10.811, "c": 7.371, "beta": 94.19}, "sites": [["La", "4i", 0.2301, 0, 0.8463], ["La", "8j", 0.2249, 0.3281, 0.7037], ["Ru", "4g", 0, 0.2395, 0], ["Ir", "2c", 0, 0, 0.5]]}}, "values": {"formation_energy_eV_per_atom": -0.34, "energy_above_hull_meV_per_atom": 101, "cohesive_energy_eV_per_atom": 5.15, "band_gap_eV": 0.0, "states_at_fermi_level_per_eV_per_atom": 0.8, "unenhanced_sommerfeld_coefficient_mJ_per_K2_per_mol_of_atoms": 1.9, "density_g_per_cm3": 7.93, "volume_Å3_per_atom": 28.58, "magnetic_order": "ferromagnetic", "kind_of_order_is_decided_in_this_method": false, "net_moment_μB_per_formula_unit": 0.48, "formation_energy_with_spin_orbit_eV_per_atom": -0.332, "band_gap_with_spin_orbit_eV": 0.0, "dimensions_of_bonding": 3, "is_polar": false, "nearest_neighbours_Å": {"La–Ru": 2.74, "La–Ir": 2.81}, "neighbours": {"La1": "1 Ir at 2.81 Å, 4 Ru (2 at 3.26 and 2 at 3.48 Å) and 10 La at 3.70 to 4.02 Å", "La2": "2 Ru at 2.74 and 2.88 Å, 1 Ir at 3.06 Å and 8 La at 3.48 to 3.95 Å", "Ru": "8 La (4 at 2.74 to 2.88 and 4 at 3.26 to 3.48 Å) and 2 Ru at 3.25 Å", "Ir": "6 La (2 at 2.81 and 4 at 3.06 Å) [octahedron, angles 76 to 104°]"}, "lowest_mixture_of_other_formulas": [{"formula": "La2Ru", "space_group": "Pnma", "share_of_atoms": 0.667, "formation_energy_eV_per_atom": -0.319, "structure_is_from": "OQMD"}, {"formula": "La2Ir", "space_group": "Pnma", "share_of_atoms": 0.333, "formation_energy_eV_per_atom": -0.685, "structure_is_from": "Alexandria"}], "energy_above_that_mixture_meV_per_atom": 101}, "notes_on_the_results": {"notes": ["DFT reaches this structure both by itself and after a learned potential has taken the relaxation's first steps. No distortion of lower symmetry was looked for, except any that an order of spins or orbitals brings, so the crystal may be unstable against one.", "The magnetic order is undecided, since the lowest states are too close to rank with confidence. DFT often gives a metal weak moments that the real one lacks, so this one's may not be real.", "Its states at the Fermi level have no value with spin–orbit coupling, since the ground state and the further runs with it and without it don't all have the same net moment, which may or may not be the coupling's doing."]}, "run_times": {"relaxation_and_ground_state": ["The learned potential PET-MAD, first guess at the structure, which DFT may not use (9 atoms): 12 s on 4 vCPUs (AMD EPYC).", "r²SCAN single point, 3 runs (9 atoms): from 10 s (144 k-points, light settings) to 54 s (45 k-points, spin-polarised) on 4 vCPUs (AMD EPYC), summing to 1.9 min.", "r²SCAN single point, 12 runs: from 13 s (9 atoms, 360 k-points) to 55 s (9 atoms, 360 k-points, spin-polarised) on 16 vCPUs (AMD EPYC), summing to 5.1 min.", "r²SCAN relaxation, 2 runs (9 atoms): 12 s (60 k-points, 6 steps) and 98 s (180 k-points, spin-polarised, 9 steps) on 16 vCPUs (AMD EPYC).", "r²SCAN single point with band energies (9 atoms, 360 k-points, bands at 251 k-points, spin-polarised): 94 s on 16 vCPUs (AMD EPYC).", "r²SCAN single point with density of states (9 atoms, 81 k-points, 648-point k-mesh for the density of states, spin-polarised): 28 s on 16 vCPUs (AMD EPYC).", "r²SCAN+SOC single point with density of states (9 atoms, 81 k-points, 648-point k-mesh for the density of states): 2.9 min on 16 vCPUs (AMD EPYC).", "Together these used 3.3 vCPU-hours."]}}